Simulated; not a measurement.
{"formula": "BaPbO3", "space_group": "I4/mcm", "property": "orbital make-up of the electronic states", "method": {"name": "r²SCAN, with Löwdin's projections of the states", "program": "our DFT code", "known_error": "In our tests on 61 crystals, our DFT code and VASP agreed within 0.05 eV on a centre and 1 point on a share nine times in ten, but another choice of orbitals often changes a share by 10 to 60% of itself, and typically moves a centre by 0.1 eV, or by 0.3 for an early metal's d and 0.7 for a metal's p."}, "notes": ["Our DFT code projects the states on free atoms' orbitals, made orthogonal by Löwdin's method, and our own script averages over energy, so counts and shares are approximate.", "A shell's centre is the mean energy of the middle 80% of its filled states, over all its element's atoms, and its marks are the means around their 10% and 90% points. Its count includes its share of the bonds, so a formally empty shell has one too.", "What a shell has below the lowest energy that is counted, as in the 2s bands of N, O and F, is left out, so its count can be short.", "Energies are from the valence-band top, and states are counted down to −12 eV, or −17 for Ba 5p and Pb 6s. A shell may have gaps between its marks, so its centre is a mean and needn't be a level. Weight in a distant band can pull a mark far out, and the centre too.", "The shares of the highest filled and the lowest empty state are means over any states that are degenerate with them. Those within 0.3 eV can differ, since a flatter band nearby can outweigh that state.", "The rest of the states lies in shells that aren't named, such as most elements' outer s, or in no orbital, as between the atoms. Most metals' empty p shells aren't projected on, so their neighbours' counts and shares take in part of that weight.", "The empty d shell of Ba is projected on for the shares, and not for the counts.", "The d shell of Ba is wide enough to take in part of the neighbours' states, so its weight in the filled states can be too high.", "These states are calculated without spin–orbit coupling, which would split Ba 5p and Pb 6p."], "caution": "The crystal's structure or ground state is in some doubt; see the notes after the results.", "structure": {"cell": {"a": 6.017, "c": 8.707}, "sites": [["Ba", "4b", 0, 0.5, 0.25], ["Pb", "4c", 0, 0, 0], ["O", "4a", 0, 0, 0.25], ["O", "8h", 0.2022, 0.7022, 0]], "relaxed_in": "r²SCAN", "starting_structure": "a calculated one from the Materials Project"}, "values": {"filled_shells": {"Ba 5p": {"electrons_per_atom": 5.9, "centre_eV": -10.41, "lower_mark_eV": -10.6, "upper_mark_eV": -9.8}, "Pb 6s": {"electrons_per_atom": 0.9, "centre_eV": -6.85, "lower_mark_eV": -9.1, "upper_mark_eV": -4.2}, "Pb 6p": {"electrons_per_atom": 0.9, "centre_eV": -3.15, "lower_mark_eV": -6.2, "upper_mark_eV": -1.5}, "O 2p": {"electrons_per_atom": 5.1, "centre_eV": -1.43, "lower_mark_eV": -4.4, "upper_mark_eV": -0.4}}, "shares_within_0.3_eV_of_the_valence_band_top_percent": {"O 2p": 95, "Ba 5d": 1, "the rest": 4}, "shares_within_0.3_eV_of_the_conduction_band_bottom_percent": {"O 2p": 63, "Pb 6s": 22, "Ba 5d": 4, "the rest": 10}, "shares_of_the_highest_filled_state_percent": {"O 2p": 94, "the rest": 6}, "shares_of_the_lowest_empty_state_percent": {"O 2p": 66, "Pb 6s": 18, "Ba 5d": 5, "the rest": 11}}, "ground_state": {"method": "r²SCAN", "program": "our DFT code", "energy_above_hull_meV_per_atom": 0, "magnetic_order": "none"}, "notes_on_the_results": {"notes": ["The highest energy at which Ba 5p holds most of the states is −10.16 eV, and the next band begins 1.15 eV above that.", "The remaining notes are on the crystal's structure and ground state.", "In r²SCAN, a gap as narrow as this crystal's is often half the real one, or less."]}, "run_times": {"this_property": ["Our DFT code, r²SCAN single point with density of states, 2 runs (10 atoms, 7×7×7 k-mesh, 13×13×13 k-mesh for the density of states): 14 s each on 16 vCPUs (AMD EPYC).", "Of these, the runs added for the analysis of the shells (methods run: r²SCAN) used 3.7 vCPU-minutes.", "Of these, the runs added for the analysis of the band edges (methods run: r²SCAN) used 3.7 vCPU-minutes.", "A calculation may also rest on runs that weren't added for it."]}}